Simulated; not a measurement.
{"material": "amorphous SiO₂/largely crystalline HfO₂ with an oxide layer of 75% Na and 25% Mo", "family": "dipole layers between amorphous silica and largely crystalline hafnia", "design": {"dopant": "Na", "codopant": "Mo", "share": 25}, "added_cations_1e14_per_cm2": {"Mo": 1.81, "Na": 5.44}, "method": "Learned potentials made this structure. NEP89 quenched the two films, and PET-MAD relaxed them, and then, with every mass set to 25 u, melted the middle of the stack at 5000 K, held it at 3200 K for 4.5 ps, cooled it to 1400 K in 9 ps and then to 100 K, and relaxed it. r²SCAN at 500 eV (PAW, Γ point, dipole correction) then relaxed it for up to 12 steps, towards 0.12 eV/Å. Atoms tagged 0 stayed where the potentials put them, and those tagged 2 moved as one body. The undoped stacks' and crystalline oxides' values were calculated beforehand in the DFT code, with the same PAW files. A threshold shift is the vacuum step of a blank, which is the same stack with a layer of HfO₂, less this stack's.", "check_against_measurements": "This method missed its check: for six elements, differences between mean shifts were 0.32 V off, where 0.25 was allowed and predicting no change gives 0.44. That supports a large change's direction, and not its size. The other quantities are unchecked. No measured shift was compared for Mo. No measured shift was compared for Na.", "limits": "There is no silicon channel, gate metal or fixed charge, and the layer was put at the interface by hand. The potentials have no explicit long-range electrostatics. PET-MAD's energies favour large dipoles more than r²SCAN's do, so it probably exaggerates differences between layers. The slab's free faces can set its gap. The melt's height is fixed by an assumed volume for each oxide, which the added thickness mostly repeats.", "note": "This is one small glass. Its step scatters from glass to glass by 0.6 to 1.2 V, depending on the layer, so only the mean of many is a prediction. A state's shares are as the DFT code divides it among the atoms, and another division would give other shares.", "zero_of_the_shifts": "The blank only adds HfO₂ to HfO₂, which should shift nothing, yet its vacuum step lies 0.26 ± 0.05 V from that of the stack with no layer, for an unknown cause. So the zero of these shifts is unsure by about that much, and those from the blank were mostly more negative than the measured ones.", "threshold_shift_of_all_cells_V": {"mean": -1.388, "standard_error": 0.07, "cells": 127, "mean_from_the_stack_with_no_layer": -1.122}, "r2SCAN": {"vacuum_step_hafnia_less_silica_eV": 0.706, "slab_gap_eV": 2.66, "highest_filled_state_shares": {"O": 0.93, "Si": 0.02, "Hf": 0.02, "Na": 0.03, "Mo": 0.0}, "lowest_empty_state_shares": {"O": 0.42, "Si": 0.01, "Hf": 0.02, "Na": 0.01, "Mo": 0.55}, "threshold_shift_V": -2.045, "largest_force_left_eV_per_angstrom": 0.26, "dopants": {"Mo": {"effective_coordination_number": 3.76, "oxygen_bond_angstrom": 1.76, "share_of_its_oxygens_on_Si": 0.25, "share_of_its_oxygens_on_Hf": 0.38}, "Na": {"effective_coordination_number": 3.8, "oxygen_bond_angstrom": 2.396, "share_of_its_oxygens_on_Si": 0.74, "share_of_its_oxygens_on_Hf": 0.21}}, "Si_O_Si_bridges": 44, "oxygens_on_one_Si": 8, "O_O_bonds": 0}, "structure_from_the_learned_potentials": {"cell_angstrom": [10.5, 10.5, 29.0], "elements": "O Si O O O O Si O O O Si O O O Si O O Si O Si O Si O O O Si O Si Si O Si Si O O O O Si O O O O O Si O O O O O Si Si Si Si O O O O O O O O Si O O Si Si Si O O Si O Si O Hf O O O Hf Hf Hf O O O Hf Hf O O O Hf Hf O O Hf O O O O Hf O O Hf Hf Hf O O O O O O Hf O Hf O O O O O Hf O Hf Hf O Hf O Hf O O O O O O Hf O Hf O O O O O Hf Hf O O O O Na Na Mo O O O Na Na O O O Na O Mo Na O O", "tags": "10101111011001011011101010001011110111000010000100101010010000010110110022222221112212211212111112211222112221112121212121212121221122121211121111111111111111111", "positions_angstrom": [[7.29, 2.573, 13.937], [9.276, 6.598, 8.837], [1.738, 10.228, 10.668], [2.996, 5.014, 5.12], [9.061, 2.767, 10.197], [8.784, 8.441, 11.999], [1.322, 5.636, 11.567], [10.348, 0.025, 12.615], [1.563, 6.036, 6.851], [8.777, 6.354, 10.339], [1.15, 0.64, 11.91], [9.256, 2.443, 7.404], [2.486, 1.594, 8.844], [7.662, 0.067, 13.017], [8.118, 1.306, 7.293], [8.714, 0.189, 10.61], [3.577, 3.016, 12.687], [5.619, 5.34, 8.391], [4.003, 1.057, 10.926], [2.98, 0.447, 9.856], [1.884, 5.183, 12.99], [3.418, 9.474, 7.374], [1.992, 6.914, 17.336], [8.483, 7.932, 8.318], [5.193, 0.959, 13.191], [4.455, 5.193, 5.822], [5.246, 6.572, 5.46], [1.819, 4.564, 6.187], [6.765, 1.471, 12.952], [4.248, 5.209, 7.48], [3.814, 1.451, 12.496], [0.147, 3.156, 10.206], [4.432, 5.356, 12.643], [0.288, 4.508, 11.055], [0.328, 7.123, 8.783], [4.444, 7.641, 11.19], [8.879, 10.022, 12.084], [2.658, 5.798, 10.643], [0.644, 3.569, 8.691], [4.739, 2.2, 7.537], [10.146, 8.079, 6.409], [4.772, 8.794, 6.798], [9.243, 6.88, 11.842], [6.522, 4.073, 7.871], [7.016, 1.912, 6.259], [3.622, 9.763, 8.976], [6.17, 6.789, 7.918], [6.873, 1.918, 11.344], [5.922, 2.996, 6.78], [5.887, 7.631, 6.545], [7.946, 1.558, 10.188], [8.675, 8.676, 6.893], [2.395, 0.756, 12.958], [8.685, 10.321, 6.941], [0.885, 2.04, 11.119], [0.257, 4.085, 6.084], [2.465, 3.141, 6.708], [0.422, 6.973, 11.688], [2.119, 8.528, 7.227], [7.323, 1.287, 8.708], [10.026, 3.853, 7.537], [3.101, 0.407, 6.641], [5.366, 3.873, 5.52], [4.266, 6.094, 11.109], [0.922, 7.451, 7.29], [5.399, 7.761, 15.632], [8.664, 5.971, 12.977], [9.201, 5.213, 7.938], [3.261, 4.439, 13.38], [5.215, 5.32, 9.973], [3.167, 1.871, 7.389], [7.318, 8.254, 6.055], [9.816, 2.438, 22.351], [8.461, 9.442, 23.811], [3.21, 5.938, 23.821], [8.461, 5.938, 23.813], [9.829, 5.937, 22.344], [7.16, 4.186, 23.45], [9.829, 9.439, 22.342], [9.607, 5.932, 20.129], [7.106, 9.367, 19.64], [7.047, 5.915, 20.018], [1.914, 7.688, 23.451], [7.166, 7.689, 23.442], [4.359, 4.148, 18.264], [8.402, 0.702, 21.861], [6.011, 2.44, 23.879], [0.396, 2.477, 18.614], [8.279, 7.584, 19.59], [3.153, 4.181, 21.87], [1.823, 2.507, 20.075], [1.906, 0.69, 23.458], [1.614, 4.132, 18.137], [4.301, 9.533, 20.229], [6.847, 4.082, 18.12], [4.335, 5.889, 20.199], [5.548, 9.641, 18.362], [0.759, 2.438, 23.88], [5.682, 4.186, 22.066], [5.592, 2.505, 18.665], [2.972, 4.235, 19.714], [4.577, 5.939, 22.348], [0.433, 4.186, 22.068], [6.021, 5.944, 23.871], [3.762, 8.135, 15.235], [9.561, 2.38, 20.204], [3.165, 7.69, 21.867], [5.68, 0.692, 22.066], [4.564, 2.44, 22.358], [9.485, 0.759, 18.132], [2.934, 0.698, 19.758], [1.812, 6.049, 19.797], [6.022, 9.437, 23.872], [4.295, 0.792, 18.259], [5.692, 7.69, 22.054], [0.554, 2.469, 16.423], [7.159, 0.691, 23.45], [7.024, 2.445, 20.094], [4.576, 9.44, 22.35], [0.268, 9.639, 18.427], [3.202, 2.441, 23.839], [3.147, 7.644, 19.799], [8.403, 4.179, 21.862], [8.149, 4.205, 19.749], [0.769, 5.942, 23.875], [1.847, 9.201, 19.603], [3.21, 9.441, 23.822], [1.506, 0.784, 18.332], [0.433, 0.693, 22.067], [3.152, 0.702, 21.872], [5.718, 5.908, 18.322], [6.336, 7.653, 14.355], [1.908, 4.186, 23.457], [8.453, 2.44, 23.83], [7.342, 7.156, 17.91], [0.443, 7.689, 22.058], [4.584, 7.758, 18.433], [8.416, 7.691, 21.857], [8.162, 0.703, 19.697], [0.347, 5.793, 18.397], [9.968, 7.709, 18.188], [0.769, 9.436, 23.874], [4.307, 2.435, 20.244], [9.588, 9.523, 20.144], [6.511, 5.506, 13.785], [8.892, 3.796, 12.781], [1.02, 3.876, 15.472], [1.181, 9.402, 16.471], [1.081, 7.352, 14.658], [2.901, 4.153, 14.962], [8.363, 7.204, 15.607], [2.296, 8.071, 10.245], [9.578, 4.149, 18.308], [6.805, 0.911, 18.066], [5.801, 9.094, 16.488], [8.083, 1.738, 16.171], [5.346, 6.296, 16.344], [2.054, 7.963, 15.898], [5.64, 8.823, 12.654], [0.164, 5.264, 16.137], [0.221, 3.449, 14.028]]}, "structure_after_r2SCAN": {"cell_angstrom": [10.5, 10.5, 29.0], "elements": "O Si O O O O Si O O O Si O O O Si O O Si O Si O Si O O O Si O Si Si O Si Si O O O O Si O O O O O Si O O O O O Si Si Si Si O O O O O O O O Si O O Si Si Si O O Si O Si O Hf O O O Hf Hf Hf O O O Hf Hf O O O Hf Hf O O Hf O O O O Hf O O Hf Hf Hf O O O O O O Hf O Hf O O O O O Hf O Hf Hf O Hf O Hf O O O O O O Hf O Hf O O O O O Hf Hf O O O O Na Na Mo O O O Na Na O O O Na O Mo Na O O", "tags": "10101111011001011011101010001011110111000010000100101010010000010110110022222221112212211212111112211222112221112121212121212121221122121211121111111111111111111", "positions_angstrom": [[7.435, 2.61, 13.871], [9.276, 6.598, 8.837], [1.788, 10.271, 10.723], [2.996, 5.014, 5.12], [9.079, 2.797, 10.182], [8.995, 8.474, 11.925], [1.432, 5.603, 11.583], [10.427, 0.093, 12.651], [1.563, 6.036, 6.851], [8.841, 6.364, 10.359], [1.223, 0.724, 11.952], [9.256, 2.443, 7.404], [2.486, 1.594, 8.844], [7.751, 0.086, 12.969], [8.118, 1.306, 7.293], [8.816, 0.221, 10.587], [3.826, 3.106, 12.324], [5.619, 5.34, 8.391], [4.111, 0.979, 10.88], [3.006, 0.449, 9.858], [2.044, 5.068, 12.975], [3.418, 9.474, 7.374], [2.639, 6.824, 16.734], [8.483, 7.932, 8.318], [5.281, 1.012, 13.185], [4.455, 5.193, 5.822], [5.246, 6.572, 5.46], [1.819, 4.564, 6.187], [6.866, 1.491, 12.942], [4.248, 5.209, 7.48], [3.952, 1.506, 12.411], [0.164, 3.174, 10.21], [4.624, 5.485, 12.586], [0.368, 4.521, 11.045], [0.328, 7.123, 8.783], [4.512, 7.724, 11.093], [8.983, 10.048, 12.068], [2.765, 5.807, 10.665], [0.644, 3.569, 8.691], [4.739, 2.2, 7.537], [10.146, 8.079, 6.409], [4.772, 8.794, 6.798], [9.386, 6.897, 11.844], [6.522, 4.073, 7.871], [7.016, 1.912, 6.259], [3.622, 9.763, 8.976], [6.17, 6.789, 7.918], [6.902, 1.902, 11.316], [5.922, 2.996, 6.78], [5.887, 7.631, 6.545], [7.988, 1.56, 10.183], [8.675, 8.676, 6.893], [2.505, 0.924, 12.942], [8.685, 10.321, 6.941], [0.924, 2.068, 11.095], [0.257, 4.085, 6.084], [2.465, 3.141, 6.708], [0.563, 6.957, 11.675], [2.119, 8.528, 7.227], [7.323, 1.287, 8.708], [10.026, 3.853, 7.537], [3.101, 0.407, 6.641], [5.366, 3.873, 5.52], [4.369, 6.175, 11.069], [0.922, 7.451, 7.29], [6.245, 8.007, 15.465], [8.919, 5.972, 13.014], [9.201, 5.213, 7.938], [3.541, 4.431, 13.207], [5.28, 5.339, 9.964], [3.167, 1.871, 7.389], [7.318, 8.254, 6.055], [10.833, 2.632, 22.199], [9.478, 9.635, 23.66], [4.228, 6.131, 23.67], [9.478, 6.131, 23.661], [10.846, 6.13, 22.193], [8.177, 4.379, 23.299], [10.846, 9.632, 22.191], [10.605, 6.119, 19.989], [8.08, 9.601, 19.606], [8.05, 6.131, 19.839], [2.931, 7.881, 23.3], [8.183, 7.882, 23.291], [5.302, 4.338, 18.09], [9.42, 0.895, 21.71], [7.028, 2.633, 23.728], [1.363, 2.648, 18.488], [9.274, 7.832, 19.49], [4.17, 4.374, 21.719], [2.833, 2.677, 19.908], [2.923, 0.883, 23.307], [2.516, 4.306, 18.021], [5.322, 9.696, 20.063], [7.787, 4.332, 17.987], [5.344, 6.101, 20.028], [6.576, 9.752, 18.218], [1.776, 2.632, 23.729], [6.699, 4.379, 21.915], [6.571, 2.683, 18.487], [3.941, 4.424, 19.539], [5.594, 6.132, 22.197], [1.45, 4.379, 21.916], [7.038, 6.137, 23.719], [4.588, 8.299, 15.122], [10.553, 2.568, 20.059], [4.182, 7.884, 21.715], [6.698, 0.886, 21.915], [5.581, 2.633, 22.206], [10.447, 0.896, 17.999], [3.939, 0.878, 19.584], [2.823, 6.313, 19.495], [7.039, 9.63, 23.721], [5.301, 0.929, 18.108], [6.708, 7.883, 21.903], [1.244, 2.603, 16.312], [8.176, 0.884, 23.298], [8.006, 2.64, 19.912], [5.593, 9.633, 22.199], [1.243, 9.814, 18.276], [4.219, 2.634, 23.688], [4.139, 7.868, 19.68], [9.42, 4.372, 21.711], [9.118, 4.4, 19.609], [1.786, 6.135, 23.724], [2.837, 9.391, 19.429], [4.227, 9.634, 23.671], [2.482, 0.964, 18.162], [1.45, 0.886, 21.916], [4.168, 0.895, 21.72], [6.661, 6.136, 18.227], [6.968, 7.868, 14.059], [2.925, 4.379, 23.306], [9.47, 2.633, 23.679], [8.116, 7.633, 17.876], [1.46, 7.882, 21.906], [5.403, 7.946, 18.167], [9.433, 7.884, 21.706], [9.138, 0.894, 19.573], [1.271, 5.961, 18.232], [10.886, 7.882, 18.048], [1.786, 9.629, 23.722], [5.313, 2.629, 20.068], [10.587, 9.693, 20.003], [6.762, 5.614, 13.934], [9.04, 3.799, 12.85], [1.408, 3.868, 15.134], [1.997, 9.508, 16.291], [1.968, 7.744, 14.113], [3.34, 4.047, 14.759], [8.948, 7.029, 15.528], [2.296, 8.112, 10.461], [10.511, 4.332, 18.16], [7.787, 1.058, 17.927], [6.697, 9.348, 16.262], [9.046, 1.436, 16.048], [6.417, 6.525, 16.17], [2.81, 8.11, 15.549], [5.656, 8.877, 12.642], [0.66, 5.301, 15.776], [0.407, 3.2, 13.895]]}, "run_times": ["melt and quench of 2 cells with the learned potential PET-MAD, 64 runs (161 atoms): 1,928 to 7,036 s each on 4 vCPUs (AMD EPYC, Intel Xeon).", "r²SCAN relaxation, 127 runs (161 atoms): 103 to 718 s each on 16 vCPUs (AMD EPYC, Intel Xeon).", "HSE06 single point, 4 runs (161 atoms): 745 to 790 s each on 16 vCPUs (AMD EPYC, Intel Xeon)."]}